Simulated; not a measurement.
{"formula": "PaU4O10", "space_group": "I4/m", "property": "band gap", "method": {"name": "HSE06, without phonons or spin–orbit coupling", "program": "dft"}, "notes": ["HSE06 exaggerates a metal's splitting of the spins, and can make a half-metal of one that really has no such gap, or no moments.", "The calculation keeps the crystal's symmetry, so it could miss a gap that needs orbitals or charges to order, or atoms to pair.", "The remaining notes are on the crystal's structure and ground state.", "Few compounds of Pa have been made, so a missing competing phase is likelier than usual.", "The ground state's moments on uranium are the spins alone, without the orbital moments that spin–orbit coupling brings. The real moments on uranium, and their order, may be quite different, or they may vanish.", "r²SCAN+U can choose the wrong magnetic order, or give one to a crystal that really has none."], "caution": "Some of these results are doubtful; see the notes after them.", "structure": {"cell": {"a": 8.644, "c": 5.506}, "sites": [["Pa", "2a", 0, 0, 0], ["U", "8h", 0.201, 0.4011, 0], ["O", "4d", 0, 0.5, 0.25], ["O", "16i", 0.1031, 0.1912, 0.2444]], "relaxed_in": "r²SCAN+U (U = 1 eV on uranium)", "starting_structure": "a calculated one from the Alexandria database"}, "values": {"band_gap_eV": 0.0, "gap_of_one_spin_eV": 5.47, "sizes_of_the_largest_moments_within_atomic_spheres_μB": {"U": 1.86, "Pa": 0.17}}, "ground_state": {"method": "r²SCAN+U", "program": "dft", "energy_above_hull_meV_per_atom": 7, "band_gap_eV": 0.0, "band_gap_with_spin_orbit_eV": 0.0, "magnetic_order": "ferromagnetic"}, "notes_on_the_results": {"notes": ["The valence and conduction bands overlap, by at least 0.12 eV.", "It is a half-metal in HSE06: the minority spin has a gap of 5.47 eV, with the Fermi level about 5.0 eV above the gap's lower edge.", "In r²SCAN+U it is a half-metal too.", "The remaining notes are on the crystal's structure and ground state.", "r²SCAN puts the filled 5f levels of protactinium too high and the empty ones too low, which can close a gap, and then makes its magnetic order unreliable. Such salts are usually insulators, so the real crystal may well have a gap."], "on_the_method": {"known_error": "In our tests HSE06 and r²SCAN disagreed on which magnets are half-metals, as on Co₂MnSi and Co₂FeSi, and we have no test of one spin's gap against measurement."}}, "run_times": {"this_property": ["HSE06 single point with band energies (15 atoms, 5×5×5 k-mesh, bands at 10 k-points, spin-polarised): 53 min on 16 vCPUs (AMD EPYC).", "HSE06 single point with band energies (15 atoms, 5×5×5 k-mesh, bands at 10 k-points, spin-polarised): 15 min on 32 vCPUs (Intel Xeon).", "PBEsol+U single point, 3 runs (15 atoms, 3×3×3 k-mesh, spin-polarised): 17 to 56 s each on 4 vCPUs (Intel Xeon), summing to 1.7 min.", "PBEsol+U search for the lowest filling of the orbitals (15 atoms, 3×3×3 k-mesh, spin-polarised, light settings): 2.0 min on 4 vCPUs (Intel Xeon).", "HSE06 single point with band energies, with its SCF unconverged, 4 runs (15 atoms, 5×5×5 k-mesh, bands at 10 k-points, spin-polarised): 1.7 to 3.2 min each on 32 vCPUs (Intel Xeon), summing to 11 min.", "Together these used 28 vCPU-hours."]}}